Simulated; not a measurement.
{"material": "amorphous SiO₂/largely crystalline HfO₂ with an oxide layer of 75% P and 25% Al", "family": "dipole layers between amorphous silica and largely crystalline hafnia", "design": {"dopant": "P", "codopant": "Al", "share": 25}, "added_cations_1e14_per_cm2": {"Al": 1.81, "P": 5.44}, "method": "Learned potentials made this structure. NEP89 quenched the two films, and PET-MAD relaxed them, and then, with every mass set to 25 u, melted the middle of the stack at 5000 K, held it at 3200 K for 4.5 ps, cooled it to 1400 K in 9 ps and then to 100 K, and relaxed it. r²SCAN at 500 eV (PAW, Γ point, dipole correction) then relaxed it for up to 12 steps, towards 0.12 eV/Å. Atoms tagged 0 stayed where the potentials put them, and those tagged 2 moved as one body. The undoped stacks' and crystalline oxides' values were calculated beforehand in the DFT code, with the same PAW files. A threshold shift is the vacuum step of a blank, which is the same stack with a layer of HfO₂, less this stack's. In trials with P alone, no chain of bonds joined the silica to the hafnia in 3 of 16 cells. The shift of such a cell is that of two separate faces with the oxide between them, and not of a bonded gate stack.", "check_against_measurements": "This method missed its check: for six elements, differences between mean shifts were 0.32 V off, where 0.25 was allowed and predicting no change gives 0.44. That supports a large change's direction, and not its size. The other quantities are unchecked. Measured with Al alone, in other stacks: +40 mV for each 10¹⁴/cm² (Suarez-Segovia et al., IEEE Electron Device Letters), and +0.12 V for 0.56 nm of its oxide (Zheng et al., IEEE Transactions on Electron Devices, 2022). No measured shift was compared for P.", "limits": "There is no silicon channel, gate metal or fixed charge, and the layer was put at the interface by hand. The potentials have no explicit long-range electrostatics. PET-MAD's energies favour large dipoles more than r²SCAN's do, so it probably exaggerates differences between layers. The slab's free faces can set its gap. The melt's height is fixed by an assumed volume for each oxide, which the added thickness mostly repeats.", "note": "This is one small glass. Its step scatters from glass to glass by 0.6 to 1.2 V, depending on the layer, so only the mean of many is a prediction. A state's shares are as the DFT code divides it among the atoms, and another division would give other shares.", "zero_of_the_shifts": "The blank only adds HfO₂ to HfO₂, which should shift nothing, yet its vacuum step lies 0.26 ± 0.05 V from that of the stack with no layer, for an unknown cause. So the zero of these shifts is unsure by about that much, and those from the blank were mostly more negative than the measured ones.", "threshold_shift_of_all_cells_V": {"mean": -0.291, "standard_error": 0.093, "cells": 126, "mean_from_the_stack_with_no_layer": -0.027}, "r2SCAN": {"vacuum_step_hafnia_less_silica_eV": -1.051, "slab_gap_eV": 4.379, "highest_filled_state_shares": {"O": 0.95, "Si": 0.0, "Hf": 0.04, "P": 0.0, "Al": 0.0}, "lowest_empty_state_shares": {"O": 0.39, "Si": 0.0, "Hf": 0.61, "P": 0.0, "Al": 0.0}, "threshold_shift_V": -0.52, "largest_force_left_eV_per_angstrom": 0.106, "dopants": {"Al": {"effective_coordination_number": 3.47, "oxygen_bond_angstrom": 1.721, "share_of_its_oxygens_on_Si": 0.14, "share_of_its_oxygens_on_Hf": 0.14}, "P": {"effective_coordination_number": 4.01, "oxygen_bond_angstrom": 1.546, "share_of_its_oxygens_on_Si": 0.14, "share_of_its_oxygens_on_Hf": 0.38}}, "Si_O_Si_bridges": 46, "oxygens_on_one_Si": 4, "O_O_bonds": 0}, "structure_from_the_learned_potentials": {"cell_angstrom": [10.5, 10.5, 30.0], "elements": "O Si Si O O Si Si O O Si O O O O O O Si Si O O O O O Si O O O O O Si O O Si Si Si O O O O O Si O Si O O Si O Si O O O O O O Si Si Si O Si O Si O O O O O Si Si Si O O O O O O O Hf O O Hf Hf O Hf O Hf O O Hf O O O Hf O O Hf O Hf O O Hf O O O O Hf O O O Hf Hf O O O Hf O Hf O Hf O O O Hf O Hf O Hf O O O Hf O O Hf O O Hf O Hf O O O Hf O O O O O O O O O P O O O O Al O P P P P O O O O P O O Al", "tags": "01110110100100100000110011110000010110001101001101000110001101001101100012212112121121211212222111121122221221122221211121122112121112212211212211111111111111111111111111", "positions_angstrom": [[3.617, 1.126, 7.45], [10.129, 1.746, 11.62], [7.924, 0.272, 11.867], [7.86, 0.628, 10.28], [2.63, 7.328, 5.623], [6.919, 6.247, 11.814], [2.48, 1.424, 11.574], [6.095, 4.151, 5.86], [7.089, 6.952, 13.25], [1.507, 3.139, 6.246], [9.418, 0.23, 6.077], [1.788, 8.27, 9.964], [2.141, 4.634, 6.007], [0.182, 6.115, 6.069], [6.491, 2.989, 10.162], [10.441, 2.784, 5.914], [6.279, 2.517, 6.05], [1.749, 6.162, 6.399], [7.219, 9.412, 6.929], [8.988, 1.961, 8.0], [2.154, 10.331, 11.65], [9.461, 0.464, 12.398], [2.459, 2.173, 5.349], [8.832, 9.543, 7.03], [7.085, 4.662, 12.039], [4.081, 8.653, 11.0], [0.006, 6.297, 11.198], [1.724, 7.891, 12.475], [9.32, 8.074, 6.634], [2.61, 7.685, 8.719], [4.846, 8.746, 6.39], [6.202, 2.205, 7.649], [6.778, 5.261, 6.851], [8.008, 8.276, 13.381], [9.443, 6.507, 7.005], [10.356, 1.329, 10.071], [8.866, 2.763, 11.737], [1.699, 2.822, 7.841], [9.465, 6.393, 8.637], [7.808, 2.2, 5.599], [0.328, 7.062, 12.607], [5.542, 6.577, 11.07], [3.26, 8.761, 6.166], [8.05, 6.842, 10.816], [5.09, 1.649, 5.334], [9.194, 1.832, 6.375], [2.865, 1.758, 10.017], [2.466, 8.8, 11.332], [9.324, 9.931, 8.528], [8.793, 4.482, 10.024], [3.969, 6.852, 9.032], [2.619, 8.9, 7.644], [6.53, 4.688, 8.35], [9.583, 7.968, 13.141], [7.761, 3.661, 10.956], [3.077, 2.262, 8.477], [6.088, 8.315, 7.296], [6.265, 6.781, 6.806], [9.276, 6.015, 10.162], [1.094, 2.187, 12.089], [3.602, 1.123, 5.819], [3.57, 1.79, 12.672], [8.343, 5.433, 6.506], [1.749, 6.509, 8.007], [7.478, 9.274, 12.207], [0.516, 5.901, 13.756], [5.746, 3.326, 8.728], [9.091, 0.864, 9.197], [4.976, 7.659, 10.033], [5.972, 8.356, 8.929], [3.092, 10.142, 5.316], [4.138, 3.494, 8.577], [6.987, 6.428, 17.478], [0.313, 7.912, 22.66], [0.362, 9.663, 24.615], [9.536, 2.663, 20.628], [1.728, 9.662, 23.14], [9.059, 5.282, 15.212], [9.393, 0.853, 18.891], [6.977, 2.655, 23.159], [10.497, 7.811, 20.539], [5.565, 0.91, 22.67], [8.197, 2.634, 19.032], [3.891, 4.692, 19.392], [9.568, 4.406, 24.251], [4.217, 1.551, 17.973], [8.42, 9.659, 24.68], [0.13, 4.474, 20.534], [1.316, 7.848, 18.895], [8.088, 4.405, 22.872], [9.285, 4.543, 18.922], [6.976, 6.156, 23.158], [3.163, 9.66, 24.674], [8.422, 6.159, 24.68], [1.727, 2.661, 23.137], [6.781, 9.631, 20.974], [5.337, 8.105, 20.617], [2.966, 3.54, 14.904], [8.877, 7.837, 19.126], [6.98, 9.657, 23.154], [9.527, 9.677, 20.728], [1.484, 9.547, 21.026], [5.606, 2.655, 24.631], [5.561, 4.405, 22.672], [1.726, 6.162, 23.14], [2.843, 7.912, 22.856], [8.345, 2.842, 17.084], [8.091, 7.907, 22.867], [9.567, 7.908, 24.25], [5.448, 4.22, 20.541], [6.404, 6.23, 20.801], [5.562, 7.901, 22.672], [8.421, 2.655, 24.684], [9.569, 0.908, 24.249], [5.607, 6.154, 24.631], [2.596, 9.395, 19.328], [0.311, 4.41, 22.659], [5.551, 0.964, 20.554], [7.938, 9.716, 17.122], [9.33, 6.11, 20.903], [0.364, 2.661, 24.616], [2.67, 2.754, 19.161], [6.754, 2.636, 21.084], [4.31, 4.409, 24.252], [5.606, 9.658, 24.621], [2.658, 6.121, 18.66], [1.405, 6.175, 20.991], [2.845, 0.909, 22.854], [4.471, 6.853, 17.543], [4.31, 7.908, 24.252], [4.25, 2.481, 20.482], [4.254, 9.909, 20.417], [0.176, 0.915, 20.499], [2.841, 4.414, 22.856], [0.363, 6.159, 24.617], [8.13, 9.777, 19.199], [0.316, 0.915, 22.658], [4.311, 0.908, 24.251], [1.78, 0.842, 19.184], [1.536, 2.725, 20.947], [8.094, 0.908, 22.864], [8.0, 5.981, 19.287], [3.164, 2.66, 24.667], [3.164, 6.162, 24.672], [6.16, 8.354, 18.74], [6.854, 0.976, 19.075], [1.449, 4.473, 19.0], [0.676, 4.26, 15.609], [6.775, 4.221, 19.111], [6.879, 1.232, 12.734], [3.497, 9.719, 17.477], [4.169, 0.464, 16.901], [0.39, 6.799, 16.167], [7.93, 2.888, 14.302], [3.5, 0.856, 15.578], [2.684, 5.251, 16.737], [3.802, 2.098, 14.35], [5.95, 8.371, 16.227], [2.178, 3.957, 16.146], [6.908, 1.763, 14.203], [0.046, 5.72, 15.251], [6.947, 9.718, 15.996], [3.628, 7.527, 19.885], [5.547, 2.3, 14.541], [7.689, 8.909, 14.819], [2.052, 2.82, 17.125], [5.847, 7.435, 17.476], [5.674, 0.154, 16.515], [7.414, 0.643, 15.126], [8.567, 3.699, 15.687]]}, "structure_after_r2SCAN": {"cell_angstrom": [10.5, 10.5, 30.0], "elements": "O Si Si O O Si Si O O Si O O O O O O Si Si O O O O O Si O O O O O Si O O Si Si Si O O O O O Si O Si O O Si O Si O O O O O O Si Si Si O Si O Si O O O O O Si Si Si O O O O O O O Hf O O Hf Hf O Hf O Hf O O Hf O O O Hf O O Hf O Hf O O Hf O O O O Hf O O O Hf Hf O O O Hf O Hf O Hf O O O Hf O Hf O Hf O O O Hf O O Hf O O Hf O Hf O O O Hf O O O O O O O O O P O O O O Al O P P P P O O O O P O O Al", "tags": "01110110100100100000110011110000010110001101001101000110001101001101100012212112121121211212222111121122221221122221211121122112121112212211212211111111111111111111111111", "positions_angstrom": [[3.617, 1.126, 7.45], [10.224, 1.743, 11.581], [8.039, 0.232, 11.846], [7.922, 0.626, 10.276], [2.63, 7.328, 5.623], [6.974, 6.203, 11.809], [2.575, 1.412, 11.579], [6.095, 4.151, 5.86], [7.153, 6.93, 13.234], [1.507, 3.139, 6.246], [9.418, 0.23, 6.077], [1.825, 8.309, 9.963], [2.141, 4.634, 6.007], [0.182, 6.115, 6.069], [6.513, 2.971, 10.148], [10.441, 2.784, 5.914], [6.279, 2.517, 6.05], [1.749, 6.162, 6.399], [7.219, 9.412, 6.929], [8.988, 1.961, 8.0], [2.247, 10.32, 11.687], [9.577, 0.448, 12.351], [2.459, 2.173, 5.349], [8.832, 9.543, 7.03], [7.142, 4.617, 12.025], [4.138, 8.618, 11.012], [0.116, 6.2, 11.124], [1.821, 7.829, 12.438], [9.32, 8.074, 6.634], [2.61, 7.685, 8.719], [4.846, 8.746, 6.39], [6.202, 2.205, 7.649], [6.778, 5.261, 6.851], [8.149, 8.203, 13.329], [9.443, 6.507, 7.005], [10.426, 1.319, 10.028], [8.958, 2.756, 11.687], [1.699, 2.822, 7.841], [9.465, 6.393, 8.637], [7.808, 2.2, 5.599], [0.456, 6.955, 12.535], [5.615, 6.538, 11.029], [3.26, 8.761, 6.166], [8.135, 6.79, 10.843], [5.09, 1.649, 5.334], [9.194, 1.832, 6.375], [2.909, 1.73, 10.007], [2.533, 8.793, 11.335], [9.324, 9.931, 8.528], [8.814, 4.444, 9.971], [3.969, 6.852, 9.032], [2.619, 8.9, 7.644], [6.53, 4.688, 8.35], [9.699, 7.832, 13.058], [7.806, 3.622, 10.929], [3.077, 2.262, 8.477], [6.088, 8.315, 7.296], [6.265, 6.781, 6.806], [9.332, 5.959, 10.148], [1.186, 2.182, 12.063], [3.602, 1.123, 5.819], [3.696, 1.791, 12.64], [8.343, 5.433, 6.506], [1.749, 6.509, 8.007], [7.609, 9.233, 12.183], [0.71, 5.786, 13.654], [5.746, 3.326, 8.728], [9.133, 0.868, 9.189], [5.003, 7.628, 10.029], [5.972, 8.356, 8.929], [3.092, 10.142, 5.316], [4.138, 3.494, 8.577], [7.326, 6.375, 17.393], [0.714, 7.866, 22.573], [0.762, 9.618, 24.527], [9.924, 2.612, 20.548], [2.128, 9.616, 23.052], [9.318, 5.207, 15.175], [9.78, 0.799, 18.812], [7.377, 2.609, 23.071], [10.878, 7.77, 20.448], [5.966, 0.864, 22.582], [8.576, 2.577, 18.961], [4.271, 4.642, 19.323], [9.969, 4.36, 24.163], [4.555, 1.526, 17.867], [8.821, 9.614, 24.593], [0.503, 4.417, 20.451], [1.7, 7.811, 18.813], [8.488, 4.359, 22.784], [9.662, 4.492, 18.827], [7.377, 6.11, 23.071], [3.564, 9.614, 24.587], [8.823, 6.113, 24.593], [2.128, 2.615, 23.05], [7.177, 9.584, 20.887], [5.724, 8.062, 20.54], [3.256, 3.567, 14.84], [9.268, 7.793, 19.027], [7.38, 9.611, 23.066], [9.909, 9.626, 20.649], [1.87, 9.507, 20.94], [6.007, 2.609, 24.543], [5.962, 4.359, 22.584], [2.127, 6.116, 23.052], [3.243, 7.866, 22.768], [8.688, 2.746, 17.008], [8.492, 7.861, 22.779], [9.967, 7.862, 24.162], [5.84, 4.175, 20.451], [6.801, 6.184, 20.709], [5.963, 7.855, 22.584], [8.822, 2.609, 24.596], [9.969, 0.863, 24.162], [6.008, 6.108, 24.543], [2.985, 9.354, 19.253], [0.712, 4.365, 22.571], [5.949, 0.918, 20.478], [8.258, 9.708, 17.041], [9.715, 6.064, 20.806], [0.764, 2.615, 24.528], [3.057, 2.71, 19.084], [7.155, 2.59, 20.991], [4.71, 4.363, 24.165], [6.007, 9.612, 24.534], [3.025, 6.079, 18.651], [1.81, 6.13, 20.885], [3.246, 0.864, 22.766], [4.812, 6.814, 17.503], [4.71, 7.862, 24.165], [4.653, 2.428, 20.374], [4.653, 9.868, 20.316], [0.567, 0.862, 20.413], [3.242, 4.368, 22.769], [0.763, 6.113, 24.529], [8.514, 9.73, 19.113], [0.716, 0.869, 22.571], [4.712, 0.862, 24.163], [2.164, 0.795, 19.109], [1.93, 2.674, 20.867], [8.494, 0.862, 22.776], [8.384, 5.935, 19.189], [3.565, 2.615, 24.579], [3.565, 6.116, 24.584], [6.526, 8.306, 18.664], [7.23, 0.924, 18.986], [1.822, 4.416, 18.936], [0.968, 4.234, 15.563], [7.156, 4.171, 19.02], [7.018, 1.224, 12.692], [3.829, 9.683, 17.389], [4.482, 0.432, 16.808], [0.648, 6.791, 16.021], [8.183, 2.846, 14.234], [3.791, 0.826, 15.496], [2.968, 5.254, 16.693], [4.047, 2.099, 14.3], [6.262, 8.331, 16.172], [2.476, 3.961, 16.095], [7.137, 1.741, 14.161], [0.301, 5.664, 15.174], [7.248, 9.681, 15.936], [4.006, 7.49, 19.851], [5.79, 2.304, 14.516], [7.983, 8.866, 14.769], [2.387, 2.803, 17.05], [6.19, 7.385, 17.408], [5.977, 0.112, 16.418], [7.68, 0.592, 15.014], [8.842, 3.623, 15.626]]}, "run_times": ["melt and quench of 2 cells with the learned potential PET-MAD, 64 runs (170 atoms): 2,314 to 6,516 s each on 4 vCPUs (AMD EPYC, Intel Xeon).", "r²SCAN relaxation, 128 runs (170 atoms): 113 to 1,440 s each on 16 vCPUs (AMD EPYC, Intel Xeon).", "HSE06 single point, 3 runs (170 atoms): 576 to 967 s each on 16 vCPUs (AMD EPYC, Intel Xeon)."]}